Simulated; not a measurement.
{"series": "Exchange of hydroxide, oxide or water for HF, to give Ge(IV) with n × fluoride, at a net charge of −1", "what_changes": "the number of ligands, n", "about": "These values are gathered from the members' own records, and the series may have further members that aren't given here. A pair of members is compared in the methods that have both. The methods disagree on it if two put it in opposite orders, each by more than any stated margin, and it's otherwise too close to tell if one is within that margin. Signs are counted likewise. A percentage is null where the mean size is within the margin. Agreement between methods doesn't show that they're right.", "quantities": [{"quantity": "log₁₀ K of exchange, with 12 outer waters", "methods_and_checks": ["Single points in def2-TZVPD and SMD water, with any CCSD(T) in a local approximation (DLPNO) and near its basis limit, on B3LYP-D4's structures and vibrations of the lowest forms that a learned potential proposed, at 25 °C. Any CCSD(T) has ωB97M-V's outer waters. All methods share their arrangements, which scatter by about 6 kJ/mol a solute, so small differences between members may be chance. We found too few measured constants of this sort to check it. As a rough guide, this is the check of our binding constants. Against 553 binding constants that were measured, or follow from measured constants, ωB97M-V's values with 12 outer waters were 2.5 powers of ten off on average (50% of their mean size), with a mean error of +1.8."], "members": [{"member": "n = 1", "note": "[Ge(OH)₅]⁻ + HF ⇌ [GeF(OH)₄]⁻ + H₂O.", "ωB97M-V": 5.8, "PBE0-D3(BJ)": 5.1, "r²SCAN-D4": 4.1, "CCSD(T)": 5.4}, {"member": "n = 2", "note": "[GeF(OH)₄]⁻ + HF ⇌ [GeF₂(OH)₃]⁻ + H₂O.", "ωB97M-V": 5.2, "PBE0-D3(BJ)": 4.7, "r²SCAN-D4": 3.6, "CCSD(T)": 4.7}, {"member": "n = 3", "note": "[GeF₂(OH)₃]⁻ + HF ⇌ [GeF₃(OH)₂]⁻ + H₂O.", "ωB97M-V": 3.0, "PBE0-D3(BJ)": 2.5, "r²SCAN-D4": 2.5, "CCSD(T)": 2.3}, {"member": "n = 4", "note": "[GeF₃(OH)₂]⁻ + HF ⇌ [GeF₄(OH)(H₂O)]⁻.", "ωB97M-V": 5.6, "PBE0-D3(BJ)": 3.2, "r²SCAN-D4": 5.1, "CCSD(T)": 2.9}, {"member": "n = 5", "note": "[GeF₄(OH)(H₂O)]⁻ + HF ⇌ [GeF₅(H₂O)]⁻ + H₂O.", "ωB97M-V": 4.0, "PBE0-D3(BJ)": 4.3, "r²SCAN-D4": 3.3, "CCSD(T)": 3.6}], "agreement": {"margin": 0.5, "all methods": {"on_each_member's_sign": {"agree": 5, "disagree": 0}, "on_each_pair's_order": {"agree": 5, "disagree": 3, "too_close_to_tell": 2}}, "PBE0-D3(BJ) against ωB97M-V": {"on_each_member's_sign": {"agree": 5, "disagree": 0}, "on_each_pair's_order": {"agree": 5, "disagree": 1, "too_close_to_tell": 4}, "mean_difference": -0.76, "mean_absolute_difference_as_percent_of_the_mean_size": 18.6, "mean_absolute_difference_in_changes_between_members_as_percent_of_their_mean_size": 77.8}, "r²SCAN-D4 against ωB97M-V": {"on_each_member's_sign": {"agree": 5, "disagree": 0}, "on_each_pair's_order": {"agree": 6, "disagree": 0, "too_close_to_tell": 4}, "mean_difference": -1.0, "mean_absolute_difference_as_percent_of_the_mean_size": 21.2, "mean_absolute_difference_in_changes_between_members_as_percent_of_their_mean_size": 48.6}, "CCSD(T) against ωB97M-V": {"on_each_member's_sign": {"agree": 5, "disagree": 0}, "on_each_pair's_order": {"agree": 7, "disagree": 1, "too_close_to_tell": 2}, "mean_difference": -0.94, "mean_absolute_difference_as_percent_of_the_mean_size": 19.9, "mean_absolute_difference_in_changes_between_members_as_percent_of_their_mean_size": 68.1}}}, {"quantity": "log₁₀ K of exchange, with no outer waters", "methods_and_checks": ["Single points in def2-TZVPD and SMD water, with any CCSD(T) in a local approximation (DLPNO) and near its basis limit, on B3LYP-D4's structures and vibrations of the lowest forms that a learned potential proposed, at 25 °C. Each species' form was chosen by ωB97M-V, allowing for outer waters, and so needn't be its lowest without them, or in another method. We found too few measured constants of this sort to check it. As a rough guide, this is the check of our binding constants. Against 553 binding constants that were measured, or follow from measured constants, ωB97M-V's values with no outer waters were 9.3 powers of ten off on average (185% of their mean size), with a mean error of +9.3."], "members": [{"member": "n = 1", "note": "[Ge(OH)₅]⁻ + HF ⇌ [GeF(OH)₄]⁻ + H₂O.", "ωB97M-V": 10.2, "PBE0-D3(BJ)": 10.1, "r²SCAN-D4": 10.5, "LC-ωPBE-D3(BJ)": 10.5, "CCSD(T)": 9.8}, {"member": "n = 2", "note": "[GeF(OH)₄]⁻ + HF ⇌ [GeF₂(OH)₃]⁻ + H₂O.", "ωB97M-V": 9.7, "PBE0-D3(BJ)": 9.6, "r²SCAN-D4": 10.0, "LC-ωPBE-D3(BJ)": 10.0, "CCSD(T)": 9.3}, {"member": "n = 3", "note": "[GeF₂(OH)₃]⁻ + HF ⇌ [GeF₃(OH)₂]⁻ + H₂O.", "ωB97M-V": 5.6, "PBE0-D3(BJ)": 5.5, "r²SCAN-D4": 6.0, "LC-ωPBE-D3(BJ)": 5.7, "CCSD(T)": 4.9}, {"member": "n = 4", "note": "[GeF₃(OH)₂]⁻ + HF ⇌ [GeF₄(OH)(H₂O)]⁻.", "ωB97M-V": 3.9, "PBE0-D3(BJ)": 2.7, "r²SCAN-D4": 4.8, "LC-ωPBE-D3(BJ)": 2.9, "CCSD(T)": 1.2}, {"member": "n = 5", "note": "[GeF₄(OH)(H₂O)]⁻ + HF ⇌ [GeF₅(H₂O)]⁻ + H₂O.", "ωB97M-V": 6.8, "PBE0-D3(BJ)": 6.7, "r²SCAN-D4": 7.3, "LC-ωPBE-D3(BJ)": 7.0, "CCSD(T)": 6.4}], "agreement": {"margin": 0.5, "all methods": {"on_each_member's_sign": {"agree": 5, "disagree": 0}, "on_each_pair's_order": {"agree": 9, "disagree": 0, "too_close_to_tell": 1}}, "PBE0-D3(BJ) against ωB97M-V": {"on_each_member's_sign": {"agree": 5, "disagree": 0}, "on_each_pair's_order": {"agree": 9, "disagree": 0, "too_close_to_tell": 1}, "mean_difference": -0.32, "mean_absolute_difference_as_percent_of_the_mean_size": 4.4, "mean_absolute_difference_in_changes_between_members_as_percent_of_their_mean_size": 13.2}, "r²SCAN-D4 against ωB97M-V": {"on_each_member's_sign": {"agree": 5, "disagree": 0}, "on_each_pair's_order": {"agree": 9, "disagree": 0, "too_close_to_tell": 1}, "mean_difference": 0.48, "mean_absolute_difference_as_percent_of_the_mean_size": 6.6, "mean_absolute_difference_in_changes_between_members_as_percent_of_their_mean_size": 8.4}, "LC-ωPBE-D3(BJ) against ωB97M-V": {"on_each_member's_sign": {"agree": 5, "disagree": 0}, "on_each_pair's_order": {"agree": 9, "disagree": 0, "too_close_to_tell": 1}, "mean_difference": -0.02, "mean_absolute_difference_as_percent_of_the_mean_size": 5.2, "mean_absolute_difference_in_changes_between_members_as_percent_of_their_mean_size": 16.8}, "CCSD(T) against ωB97M-V": {"on_each_member's_sign": {"agree": 5, "disagree": 0}, "on_each_pair's_order": {"agree": 9, "disagree": 0, "too_close_to_tell": 1}, "mean_difference": -0.92, "mean_absolute_difference_as_percent_of_the_mean_size": 12.7, "mean_absolute_difference_in_changes_between_members_as_percent_of_their_mean_size": 29.3}}}, {"quantity": "the product's shortest bond from the centre to that ligand, in Å", "methods_and_checks": ["B3LYP-D4 in C-PCM water, with no outer waters. Each species' form was chosen by ωB97M-V, allowing for outer waters, and so needn't be its lowest without them, or in another method."], "members": [{"member": "n = 1", "note": "In [GeF(OH)₄]⁻.", "B3LYP-D4": 1.864}, {"member": "n = 2", "note": "In [GeF₂(OH)₃]⁻.", "B3LYP-D4": 1.838}, {"member": "n = 3", "note": "In [GeF₃(OH)₂]⁻.", "B3LYP-D4": 1.787}, {"member": "n = 4", "note": "In [GeF₄(OH)(H₂O)]⁻.", "B3LYP-D4": 1.812}, {"member": "n = 5", "note": "In [GeF₅(H₂O)]⁻.", "B3LYP-D4": 1.8}]}]}